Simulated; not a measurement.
{"formula": "Na3TcO5", "space_group": "P3_121", "property": "electric field gradients and quadrupole couplings", "method": {"name": "r²SCAN", "program": "dft", "known_error": "In our tests on 74 crystals, 83 quadrupole couplings of various elements lay typically 10% from the measured ones, and within 25% four times in five, though small ones can be far off."}, "notes": ["The gradients are for atoms at rest. Vzz is the tensor's principal value of largest size. A coupling is the size of eQVzz/h, for the isotope's tabulated quadrupole moment Q (Stone, IAEA, INDC(NDS)-0833, 2021). A site's number counts its element's sites in the structure's order.", "The remaining notes are on the crystal's structure and ground state.", "The gap in r²SCAN is typically 20 to 30% too narrow, by our tests."], "caution": "Some of these results are doubtful; see the notes after them.", "structure": {"cell": {"a": 5.473, "c": 13.531}, "sites": [["Na", "3a", 0.2753, 0, "1/3"], ["Na", "6c", 0.0779, 0.3781, 0.9176], ["Tc", "3b", 0.3791, 0, "5/6"], ["O", "3b", 0.7012, 0, "5/6"], ["O", "6c", 0.1649, 0.6625, 0.7705], ["O", "6c", 0.1639, 0.8361, 0.9407]], "relaxed_in": "r²SCAN", "starting_structure": "a guess, made by putting other elements into another crystal's structure, and relaxing or resizing it with learned potentials"}, "values": {"sites": {"Na1": {"Vzz_1e21_V_per_m2": 1.86, "asymmetry": 0.09, "Vzz_axis": "at 75° to its shortest bond (to O)", "isotope": "23Na", "quadrupole_coupling_size_MHz": 4.69, "highest_NQR_line_MHz": 2.35}, "Na2": {"Vzz_1e21_V_per_m2": -0.72, "asymmetry": 0.78, "Vzz_axis": "at 13° to its shortest bond (to O)", "isotope": "23Na", "quadrupole_coupling_size_MHz": 1.82, "highest_NQR_line_MHz": 0.995}, "Tc": {"Vzz_1e21_V_per_m2": -16.6, "asymmetry": 0.75, "isotope": "99Tc", "quadrupole_coupling_size_MHz": 51.7, "highest_NQR_line_MHz": 8.22}, "O1": {"Vzz_1e21_V_per_m2": 6.1, "asymmetry": 0.31, "isotope": "17O", "quadrupole_coupling_size_MHz": 3.78, "highest_NQR_line_MHz": 1.11}, "O2": {"Vzz_1e21_V_per_m2": 4.64, "asymmetry": 0.08, "isotope": "17O", "quadrupole_coupling_size_MHz": 2.87, "highest_NQR_line_MHz": 0.861}, "O3": {"Vzz_1e21_V_per_m2": 7.93, "asymmetry": 0.83, "isotope": "17O", "quadrupole_coupling_size_MHz": 4.91, "highest_NQR_line_MHz": 1.33}}}, "ground_state": {"method": "r²SCAN", "program": "dft", "energy_above_hull_meV_per_atom": 0, "magnetic_order": "none"}, "notes_on_the_results": {"notes": ["Where the asymmetry is near 1, Vzz's sign and axis say little."]}, "run_times": {"this_property": ["r²SCAN single point with electric field gradients (27 atoms, 144 k-points): 16 s on 16 vCPUs (Intel Xeon)."]}}